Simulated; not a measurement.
{"formula": "CaMg7Cu5", "space_group": "Imm2", "property": "optical response and colour of a metal", "method": {"name": "r²SCAN", "program": "dft", "known_error": "In our tests on 21 metals, its reflectance near 633 nm missed the measured one by 4 percentage points in the median, but by 19 to 28 in copper, TiN and AuAl₂, and in an earlier test by 38 in VN."}, "notes": ["The spectrum is that of independent particles, without local fields or spin–orbit coupling. The free electrons' damping isn't calculated, but taken as 0.1 eV. The transitions between bands are smeared by 0.1 eV, and their lifetimes, which would smooth peaks and dips, are left out.", "A reflectance is a flat surface's at normal incidence, and the colour is that of its mirror reflection in daylight. They and ε are means over polarisations. The film is free-standing and has that mean ε, and the sunlight is AM1.5G. The sphere is far smaller than the wavelength, and a value for a range is a mean over photon energy.", "r²SCAN puts the filled d bands of Cu too high, so any transitions from them begin too low, in a true metal by some tenths of an eV.", "The lowest plasmon is taken as the first energy at which ε₁ rises through zero with an ε₂ under 2, or under 5 if that zero is sharp. The strongest peak of energy loss can lie far higher. Over 8 eV ε₁ often grazes zero, so the plasmon can be many eV wide, and another zero could have counted. Its energy hasn't been tested against measurement."], "values": {"unscreened_plasma_energy_of_free_electrons_eV": 5.16, "least_unscreened_plasma_energy_over_polarisations_eV": 5.01, "polarisation_of_plasmon_and_onset": "none, as they are those of the mean ε", "lowest_plasmon_eV": 11.39, "interband_onset_eV": null, "reflectance_percent": {"450 nm": 64, "550 nm": 76, "633 nm": 83, "650 nm": 84}, "permittivity_at_633_nm": {"ε1": -17, "ε2": 7.8}, "interband_ε2": {"0.5 eV": 134, "0.75 eV": 64, "1 eV": 45, "1.25 eV": 22, "1.5 eV": 12, "2 eV": 7.4, "3 eV": 6.9, "5 eV": 2.7}, "plasmonic_quality_−ε1/ε2_at_633_nm": 2.1, "colour_CIELAB": {"L*": 90, "a*": 1, "b*": 10, "C*": 10}, "sunlight_absorbed_by_an_opaque_piece_percent": 19, "daylight_through_a_10_nm_film_percent": 38, "width_of_hyperbolic_range_eV": 0.0, "absorption_of_a_small_sphere_in_water_um2_per_um3": {"400 to 700 nm": 23, "700 to 1350 nm": 1.7}, "mean_interband_ε2_from_800_to_2500_nm": 47}, "structure": {"cell": {"a": 5.286, "b": 9.313, "c": 9.364}, "sites": [["Ca", "2a", 0, 0, 0], ["Mg", "2a", 0, 0, 0.3271], ["Mg", "2a", 0, 0, 0.6455], ["Mg", "2b", 0, 0.5, 0.2569], ["Mg", "4d", 0, 0.2951, 0.491], ["Mg", "4d", 0, 0.3449, 0.9701], ["Cu", "2b", 0, 0.5, 0.7093], ["Cu", "8e", 0.2478, 0.2441, 0.2322]], "relaxed_in": "r²SCAN", "starting_structure": "a calculated one from the Alexandria database"}, "ground_state": {"method": "r²SCAN", "program": "dft", "energy_above_hull_meV_per_atom": 50, "magnetic_order": "none"}, "notes_on_the_results": {"notes": ["The free electrons' plasma energy is 5.16 eV (5.0 along a, 5.2 along b and 5.2 along c). With the transitions between bands, the lowest plasmon lies at 11.39 eV, where the mean ε₁ rises through zero and ε₂, with the free electrons' part, is 0.59.", "The mean ε₂ of the transitions between bands is already over 1 at 0.3 eV, the lowest energy that is looked at, so no onset is given. A clear window, in which it stays under 1 just above the plasmon, is looked for only where the plasmon lies under 5 eV.", "At 633 nm, depending on the polarisation, it reflects 81% along a, 83% along b and 83% along c, a contrast of 2 points.", "The absorption of a small sphere of it in water has no strong, clear peak between 0.5 and 5 eV, but rises to 200 μm² per μm³ by 5 eV. The sphere's plasmon needs ε₁ near −3.5 and a small ε₂."]}, "run_times": {"this_property": ["r²SCAN single point with independent-particle optics (13 atoms, 256 k-points, 128-point k-mesh for the optics, 162 bands, k·p interpolation between the k-points): 2.7 min on 4 vCPUs (AMD EPYC)."]}}